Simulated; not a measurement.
{"material": "amorphous Ge₁₁Ga₈Se₈₁", "nominal_atomic_percent": {"Ga": 8.0, "Ge": 11.0, "Se": 81.0}, "how_its_cells_were_made": "A learned potential (a NEP) cooled 6 melts of about 100 atoms (starting temperature 1200 K) at 0.7 K/ps, under 0.3 GPa, and another, PET-MAD, annealed them. VASP, in r²SCAN+rVV10 without spin, then relaxed each glass's atoms and volume at 0 K. The melts were cooled under a load, which was chosen to bring six trial glasses near their measured densities. So fast a quench leaves more disorder than a real glass has, and the composition may really crystallise or unmix.", "cell": "Number 1 of 6. One cell's values scatter about the glass's.", "atoms_in_the_cell": {"Ga": 8, "Ge": 11, "Se": 81}, "structure": {"method": "A learned potential's quench, last relaxed in r²SCAN+rVV10 by our DFT code.", "cubic_cell_side_angstrom": 14.431, "positions_angstrom": {"Ga": [[3.42, 11.0, 11.75], [2.68, 5.38, 4.41], [2.87, 11.97, 6.54], [8.65, 13.52, 3.17], [13.82, 0.26, 13.48], [1.89, 1.01, 6.04], [11.17, 0.77, 1.49], [11.89, 13.65, 4.58]], "Ge": [[13.52, 5.27, 10.99], [2.37, 14.08, 14.08], [2.51, 1.94, 2.48], [6.1, 4.78, 10.95], [3.04, 3.63, 7.33], [0.33, 4.99, 1.97], [7.5, 11.19, 0.58], [11.81, 3.03, 8.81], [8.08, 6.12, 3.6], [13.93, 10.89, 11.13], [0.51, 11.1, 4.38]], "Se": [[5.6, 12.08, 1.72], [10.67, 12.65, 11.63], [4.63, 3.67, 12.49], [10.34, 6.87, 3.73], [10.98, 10.07, 4.95], [7.41, 12.03, 12.68], [12.37, 4.61, 7.13], [2.26, 13.87, 7.75], [10.91, 9.38, 9.95], [2.78, 11.72, 4.21], [13.92, 8.3, 2.42], [8.9, 3.61, 13.05], [4.0, 0.79, 1.04], [4.12, 8.98, 7.07], [3.55, 12.05, 13.84], [14.24, 10.56, 2.13], [12.24, 1.67, 5.02], [9.14, 10.7, 6.28], [13.52, 9.38, 12.96], [9.69, 2.97, 4.8], [8.96, 1.3, 2.25], [12.14, 13.17, 2.29], [5.94, 8.46, 11.21], [9.43, 2.12, 11.21], [6.58, 7.89, 4.19], [13.67, 12.53, 5.8], [8.06, 8.85, 0.12], [11.79, 0.79, 7.92], [0.87, 2.89, 7.2], [3.95, 2.77, 9.32], [10.69, 7.07, 9.8], [12.68, 5.31, 0.95], [6.75, 14.22, 13.2], [13.0, 13.12, 11.42], [10.1, 9.16, 3.01], [11.35, 4.31, 2.72], [1.5, 7.2, 1.46], [1.69, 9.79, 7.36], [6.77, 0.58, 11.0], [12.99, 10.09, 9.09], [12.72, 2.28, 2.74], [0.57, 8.93, 5.47], [11.65, 10.27, 14.05], [0.44, 13.62, 0.9], [11.82, 1.44, 13.73], [2.53, 5.9, 11.41], [1.63, 11.48, 10.28], [6.13, 4.21, 1.25], [5.27, 6.71, 9.78], [3.37, 7.13, 2.89], [0.38, 4.84, 4.29], [7.54, 4.2, 4.87], [0.66, 5.35, 12.77], [5.04, 11.08, 7.41], [6.24, 3.31, 9.04], [4.13, 3.31, 3.76], [5.37, 11.73, 10.28], [1.41, 0.86, 12.28], [8.11, 5.5, 11.97], [8.66, 8.57, 7.4], [4.68, 13.94, 10.37], [1.59, 3.37, 0.83], [3.5, 5.8, 6.62], [11.51, 6.23, 11.83], [9.52, 12.03, 1.43], [14.41, 6.43, 9.1], [9.6, 0.26, 8.68], [6.53, 12.61, 3.81], [9.65, 13.43, 5.35], [9.98, 12.52, 9.4], [10.11, 4.76, 6.51], [8.02, 5.59, 1.29], [4.15, 8.88, 12.63], [4.67, 5.28, 14.19], [9.53, 3.57, 9.33], [1.51, 7.73, 10.35], [1.13, 0.64, 3.85], [9.68, 9.31, 12.93], [13.31, 2.94, 10.61], [4.26, 2.09, 5.81], [6.67, 7.62, 6.54]]}}, "density": {"method": "The volume that VASP's r²SCAN+rVV10 gave after the learned potential's quench.", "known_error": "It was about 4% under the measured density in 32 chalcogenide glasses and films.", "g_per_cm3": 4.28}, "thermal_conductivity": {"method": "Calculated by the harmonic theory of Allen and Feldman, in r²SCAN+rVV10 without spin, by our plane-wave PAW DFT code. That relaxed the cell's atoms again at its volume, to 0.003 eV/Å, and found its force constants by perturbation theory, at 420 eV and Γ. They were interpolated to 4×4×4 wavevectors. The long-ranged forces of the Born charges are left out in this cell, where the filled and empty levels at that k-point, which may be a defect's, lie within 0.5 eV, and the levels there are smeared by 0.05 eV. A mode's diffusivity sums its couplings to the others by the heat flux, and we gave that sum's delta function a Gaussian's standard deviation of 0.38 meV, which is four spacings of the lower half of the modes. The modes have Bose–Einstein statistics, and the structure is frozen at every temperature. Anharmonicity, the long free paths of sound waves, any electrons' heat and a film's interfaces are left out.", "known_error": "It usually reads low, and it failed its check on changes. For about 35 chalcogenide glasses and films at room temperature, it gave a median of about 0.75 of the measured value, and 0.6 to 1.15 for eight in ten. Most bulk selenides read about 0.7, as did Ge₂Sb₂Te₅, the best-measured film, while one laboratory's films and two Te-rich glasses mostly read high. It followed the changes among bulk Ge–Ga–Se glasses, but among like tellurides it did worse than assuming none. Other temperatures are unchecked, and many such glasses soften or crystallise below 600 K.", "at_300_k_w_per_m_k": 0.14, "along_x_y_and_z_at_300_k_w_per_m_k": [0.132, 0.159, 0.128], "by_temperature_w_per_m_k": {"100 K": 0.126, "150 K": 0.134, "200 K": 0.137, "250 K": 0.139, "300 K": 0.14, "400 K": 0.14, "500 K": 0.141, "600 K": 0.141}}, "run_times": ["r²SCAN+rVV10 relaxation, perturbation theory and Allen–Feldman sums in our DFT code (100 atoms): 2,721 s on 16 vCPUs (AMD EPYC)."]}